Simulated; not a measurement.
{"formula": "Sc3CrO6", "space_group": "R-3", "property": "refractive index and optical absorption", "method": {"name": "r²SCAN+U by independent particles, moved to HSE06's gap, without excitons, local fields, phonons or spin–orbit coupling", "program": "dft", "known_error": "We have no test on magnets, and in our tests on 54 other crystals with direct gaps over 1.2 eV, it missed the refractive index measured below the gap by 3% on average."}, "notes": ["In a magnet one shift for all transitions is crude, and those within an ion's own shell, which colour many such crystals, are missing.", "The onsets share the error of HSE06's gap. In our tests on 44 magnetic insulators of 3d metals, HSE06 missed the measured gap, mostly an edge of absorption, by 0.7 eV on average, and was usually too wide.", "Coordinates of k are in the reciprocal axes of the conventional cell.", "The remaining notes are on the crystal's structure and ground state.", "In our tests on oxides, the gap in r²SCAN with a U missed measured ones by 0.5 eV on average, and was about as often too wide as too narrow.", "r²SCAN+U can choose the wrong magnetic order, or give one to a crystal that really has none."], "caution": "The crystal's structure or ground state is in some doubt; see the notes after the results.", "values": {"refractive_index_at_long_wavelengths": 2.0, "electronic_permittivity": 4.02, "refractive_index_at_589_nm": 2.04, "refractive_index_at_589_nm_by_polarisation": {"across c": 2.04, "along c": 2.03}, "birefringence_at_long_wavelengths": 0.011, "birefringence_at_589_nm": 0.011, "abbe_number": 40, "onset_of_direct_absorption_at_1_per_μm_eV": 5.03, "onset_above_band_gap_eV": 0.24, "onset_of_direct_absorption_at_10_per_μm_eV": 6.48, "direct_absorption_at_589_nm_per_μm": 0, "efficiency_of_an_ideal_solar_cell_0.5_μm_thick_by_direct_absorption_percent": 0.0}, "structure": {"cell": {"a": 8.773, "c": 10.225}, "sites": [["Sc", "18f", 0.0426, 0.2673, 0.2051], ["Cr", "3a", 0, 0, 0], ["Cr", "3b", 0, 0, 0.5], ["O", "18f", 0.0247, 0.2087, 0.4009], ["O", "18f", 0.0274, 0.1867, 0.8784]], "relaxed_in": "r²SCAN+U (U = 1 eV on Cr)", "starting_structure": "a calculated one from the Alexandria database"}, "ground_state": {"method": "r²SCAN+U", "program": "dft", "energy_above_hull_meV_per_atom": 0, "magnetic_order": "ferromagnetic", "kind_of_order_is_decided_in_this_method": false}, "notes_on_the_results": {"notes": ["Every transition is moved up by 1.53 eV, which makes the least direct gap 4.79 eV, as in HSE06. That is also its band gap.", "The transition across r²SCAN+U's least direct gap, at the zone-boundary point k = (0.5, 0.5, 0), is forbidden or nearly so: its Kane energy 2|p|²/m is under 0.01 eV. The first transition at that point whose mean Kane energy is 1 eV or more lies 2.11 eV higher.", "The polarisations' onsets lie close together: their spread, from where one reaches 1 per μm to where all do, is 0.07 eV.", "Up to 12 eV, the mean ε₂, smoothed, has peaks of 6.3 at 8.3 eV and 8.1 at 10.2 eV.", "The remaining notes are on the crystal's structure and ground state.", "The magnetic order is undecided, since the lowest states are too close to rank with confidence.", "The gap depends on the order: in r²SCAN+U and on the same k-points, another state, with opposed spins and no net moment, has a gap that is 0.24 eV wider."]}, "run_times": {"this_property": ["HSE06 single point with band energies (20 atoms, 3×3×3 k-mesh, bands at 3 k-points, spin-polarised): 34 s on 16 vCPUs (AMD EPYC).", "r²SCAN+U single point with independent-particle optics, 2 runs (20 atoms, 6×6×6 k-mesh, spin-polarised): 81 s (1 k-point for the optics, 70 empty bands) and 9.3 min (93 empty bands) on 16 vCPUs.", "Together these used 3.0 vCPU-hours."]}}